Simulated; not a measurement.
{"step": "Ni(tmeda)Cl2* → NiCl2* + tmeda*", "covered_by": "Ni*, 12 in the cell, or 7.8 a nm²", "abbreviations": {"tmeda": "tetramethylethylenediamine, C6H16N2"}, "face": "NiSi(111)", "about": "Part of a network of reactions for the thermal atomic layer deposition of NiSi on itself. The slab was cut from the crystal at rev-vdW-DF2's lattice (a = 5.156, b = 3.364, c = 5.600 Å), and is 8.2 Å thick, with its lowest 57% of atoms held and Ni and Si outermost. In rev-vdW-DF2 it had the lowest surface energy, by only 1 to 3%, of 39 endings of 9 low-index faces that aren't polar, each in its smallest cell, at chemical potentials midway between those of the film's equilibria with its two neighbouring solids. In rev-vdW-DF2's tests of this slab with Cl, CO and an adatom, a finer k-mesh than the energies' moved an energy of adsorption by up to 0.01 eV (0.8%), a wider cell (where the site was the same) by 0.009 eV (0.7%), and more held layers by 0.03 eV (2.3%), where the percentages are of those energies' mean size.", "method": "Plane-wave PAW DFT in our DFT code. rev-vdW-DF2 made the structures and vibrations, from starts that learned potentials proposed, and r²SCAN+rVV10, optB88-vdW and RPBE are single points on those structures. optB88-vdW is close kin to rev-vdW-DF2, so their agreement shows little. RPBE has no dispersion, so it binds large fragments too weakly, to the slab and to each other. A star marks what is adsorbed. Energies are electronic, with no zero-point energy unless they say so. PET-MAD ran with D3 dispersion. The slab is Ni56Si64, with its lowest 68 atoms held, in a cell of 1.54 nm² by 27.5 Å, with a dipole correction. Its k-mesh is 2×2 shifted for structures and 3×3 shifted for energies, which are extrapolated from a Gaussian smearing of 0.2 eV. Each energy had a search for lower electronic states. rev-vdW-DF2's also tested for a magnet, and the other methods have spin only where it found one. But r²SCAN+rVV10, which favours magnets, was tried with spin on this layer in any case. In a bond or a structure the slab's atoms are marked (s) and the layer's (l), and z is from the slab's highest atom under the layer alone. Atoms count as bonded within 1.22 times the sum of their covalent radii plus 0.1 Å, and hollows of different stacking aren't told apart. Wavenumbers are with the slab held still, so by the reduced mass the stretch of a bond to one of its atoms is too low, by up to about half where that atom is much the lighter. The layer is held still too, so the stretch of a heavy atom's bond to one of its light atoms can be several times too low. The layer serves as the surface. Its atoms stay near their places in the lowest arrangement found in which all touch the slab, and none of the slab's moves by over about 1.8 Å. Each energy is taken against that layer alone. Whatever the equation names is added to the whole layer. Whether such a layer would form, or last at a process's temperature, isn't tested here. Each reactant and product is at its lowest found, in a cell of its own with the whole layer. But Ni(tmeda)Cl2* was sought by landing the free molecule, so a lower form may lie behind a barrier. A path may pass through such a form, and the values still count from the given one.", "the_layer_alone_in_rev-vdW-DF2": {"copies_by_their_bonds": {"Ni to 4 Ni and 4 Si": 4, "Ni to 1 Ni and 4 Si": 4, "Ni to 2 Ni and 3 Si": 4}, "contacts_of_bonding_length_between_copies": {"Ni–Ni": 12}, "it_rebuilds_the_face": "It moves atoms of the slab by up to about 1.1 Å."}, "search": "The learned potential PET-MAD began 64 scans, and refined the lowest. DFT tried 4 of its lowest paths, and a lower one may exist. Moves between sites are taken to be faster than the step.", "known_errors": ["Against 15 barriers of small molecules on Ru, Rh, Ir and NiAl, derived from measurements (three are those of functionals that match molecular beams, one of them RPBE), the mean absolute error was 0.41 eV (46% of the mean size) in rev-vdW-DF2, 0.50 (55%) in r²SCAN+rVV10, 0.35 (39%) in optB88-vdW and 0.16 (18%) in RPBE. On average rev-vdW-DF2 put the 7 from the gas 0.56 eV (77%) too low, the 5 splittings on the surface 0.29 eV (31%) too low and the 3 recombinations 0.28 eV (22%) too high. In rev-vdW-DF2, 29 differences between them of over 0.2 eV (0.87 on average) were 58% off, and 86% had the right sign. So rev-vdW-DF2 missed our pass mark (0.2 eV and 25%, with differences under 50% off and 85% right in sign). RPBE met it. Trends between faces are barely tested. No measured case had a halogen, a precursor or a large ligand, or was on Mo or a silicide.", "In all 26 whole reactions that were checked against tabulated enthalpies (of metal halides, carbonyls and RuO₄), all four methods put the way from the gaseous precursor to the film too far uphill, by a mean 1.6 to 1.9 eV a molecule (47% to 57% of the mean size). Their spread doesn't show this error, and how it's shared among the steps is unknown.", "That check is of clean faces. Among spectators only two values were checked, water's binding among O on Ru and CO's barrier to burning among O on Rh (with 0.44 of a layer, against the measured 0.5), and the mean absolute error was 0.18 eV (20% of the mean size) in rev-vdW-DF2, 0.33 (37%) in r²SCAN+rVV10, 0.18 (21%) in optB88-vdW and 0.27 (30%) in RPBE. These are too few for a pass.", "A lower arrangement may exist. A fragment that is no step's reactant has seldom had such a start.", "Of 161 random states and tops on covered faces, a search twice as long from another seed found one lower by over 0.1 eV for 29 (18%), by 1.12 eV at most, and only a higher one for 25. It found one for 1 of the 2 that had none.", "In 14 random cases with no spin in the narrower cells, VASP's r²SCAN+rVV10 gave the saddles' heights over their two ends within 0.008 eV of this program's on average (1.0% of their mean size), and 0.04 eV at worst."], "outcome": "On the lowest proposed path DFT couldn't converge this step's saddle, so the barrier is only an estimate, which may be too high or too low. The top is no stationary point: DFT relaxed it with its reacting coordinates held where PET-MAD's path was highest, and with springs on any other bond within the adsorbate that was about to part. Its distances from the slab were held too, as a first relaxation slid away from that point or was otherwise unsound. ", "in_rev-vdW-DF2": {"apart": {"Ni(tmeda)Cl2*": "Ni to 1 Ni and 1 Si; Cl to 1 Ni (×2)"}, "at_the_top": {"bonds_to_the_slab_Å": {"Cl26–Ni(l)": [2.22], "Cl27–Ni(l)": [2.22]}, "own_bonds_Å": {"Ni1–N6": 2.02, "C2–N6": 1.49, "N6–C7": 1.48, "N6–C11": 1.49, "C11–C14": 1.51, "Ni1–N17": 2.08, "C14–N17": 1.49, "N17–C18": 1.49, "N17–C22": 1.48, "Ni1–Cl26": 2.27, "Ni1–Cl27": 2.23}, "bader_charge_e": -0.1, "bader_charges_e": {"Ni1": 0.67, "C2": 0.29, "N6": -0.92, "C7": 0.28, "C11": 0.3, "C14": 0.31, "N17": -0.92, "C18": 0.26, "C22": 0.3, "Cl26": -0.52, "Cl27": -0.51}, "work_function_eV": {"the_layer_alone": 4.9, "with_it": 3.48}, "moment_of_the_cell_μB": 0.44, "wavenumbers_cm-1": "31 39 48 58 72 88 113 157 167 172 180 191 217 223 227 245 252 270 278 281 294 302 310 388 398 437 447 467 486 592 757 783 922 931 972 981 993 1029 1046 1072 1075 1104 1141 1165 1189 1218 1222 1260 1268 1332 1365 1378 1380 1405 1411 1413 1415 1420 1431 1439 1440 1444 1447 1454 1463 2887 2898 2906 2911 2913 2921 2972 2992 2995 3002 3010 3016 3045 3047 3057 3063"}}, "notes": ["Each method takes the free molecule at its own lowest spin, with 0 unpaired electrons in rev-vdW-DF2, but 2 in r²SCAN+rVV10 and 2 in RPBE. On the surface they all began from rev-vdW-DF2's spin, so one that favours another may bind it too weakly, by up to several tenths of an eV.", "The clean face's top is no saddle."], "doubts": ["Some of these results are doubtful; see the notes after them."], "notes_on_the_results": {"doubts": ["In rev-vdW-DF2 1 of 4 starts of Ni(tmeda)Cl2* didn't stay as they were. The lowest of those became Ni(tmeda)Cl* + Cl*, 0.62 eV below the given state, which may be short-lived.", "On PET-MAD 12 of 112 starts of Ni(tmeda)Cl2* broke up, so it may split as it lands. Its state is only the lowest that stayed whole."]}, "run_times": ["a search for a fragment's layers with the learned potential PET-MAD (157 atoms): 8,563 s on 16 vCPUs (AMD EPYC).", "anneals by molecular dynamics, and relaxations with a learned potential, and not DFT (132 atoms): 110 s on one shared H100.", "relaxations with a learned potential, and not DFT (132 atoms): 2 s on one shared H100.", "rev-vdW-DF2 relaxation of a slab in our DFT code, 4 runs (132 atoms): 207 to 671 s each on 16 vCPUs (AMD EPYC, Intel Xeon).", "rev-vdW-DF2 single point on a slab in our DFT code, with a search for lower electronic states, 3 runs (132 atoms): 91 to 1,531 s each on 16 vCPUs (Intel Xeon).", "a search for a fragment's poses with the learned potential PET-MAD (159 atoms): 2,483 s on 16 vCPUs (Intel Xeon).", "a search for a step's saddles with the learned potential PET-MAD (159 atoms): 6,761 s on 16 vCPUs (AMD EPYC).", "rev-vdW-DF2 search for a saddle and its ends in our DFT code, with the learned potential PET-MAD choosing the steps (159 atoms): 16,459 s on 16 vCPUs (Intel Xeon).", "r²SCAN+rVV10 single point on a slab in our DFT code, with a search for lower electronic states (132 atoms): 255 s on 16 vCPUs (AMD EPYC).", "optB88-vdW single point on a slab in our DFT code, with a search for lower electronic states (132 atoms): 203 s on 16 vCPUs (Intel Xeon).", "RPBE single point on a slab in our DFT code, with a search for lower electronic states (132 atoms): 84 s on 16 vCPUs (AMD EPYC).", "r²SCAN+rVV10 single point on a slab in our DFT code, with a search for lower electronic states, 2 runs (132 to 159 atoms): 396 to 783 s each on 32 vCPUs (AMD EPYC, Intel Xeon).", "rev-vdW-DF2 relaxation of a held top in our DFT code, with the learned potential PET-MAD choosing the steps (159 atoms): 371 s on 16 vCPUs (AMD EPYC).", "rev-vdW-DF2 single point on a slab in our DFT code, with a search for lower electronic states (159 atoms): 909 s on 32 vCPUs (Intel Xeon).", "optB88-vdW single point on a slab in our DFT code, with a search for lower electronic states (159 atoms): 857 s on 32 vCPUs (Intel Xeon).", "RPBE single point on a slab in our DFT code, with a search for lower electronic states (159 atoms): 321 s on 32 vCPUs (AMD EPYC).", "rev-vdW-DF2 force constants of an adsorbate by finite differences in our DFT code, 5 runs (159 atoms): 2,833 to 5,574 s each on 16 vCPUs (Intel Xeon)."]}